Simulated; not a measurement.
{"material": "Sb(0001) on LaScO₃(100) (orthorhombic perovskite structure)", "family": "metal films on oxides and halides", "design": {"metal": "Sb(0001)", "substrate": "LaScO3(100)"}, "interface": "Sb(0001) on LaScO₃(100) (orthorhombic perovskite structure)", "metal_structure": "α-arsenic", "model": "A clean film on a clean face, at 0 K. It is strained to a common cell with at least six of its atoms to a layer, and never to a smaller one or a multiple of that, even where the two lattices match, so it usually meets the face at many different sites. The work of adhesion is the work to part them, or twice the metal's surface energy if that is less. The contact angle follows from it by the Young–Dupré equation.", "method": "r²SCAN+rVV10 with PAW at 450 eV, in the DFT code. The learned potential PET-MAD searched for the face's reconstruction and the film's placing, and DFT relaxed the lowest that it found, with the ceramic's lower half held and the film's outer layers rigid. There is no dipole correction. Each material's crystal and surface energy, and an insulator's band edges, were calculated once beforehand, and aren't among this design's timed runs.", "check_against_measurements": {"summary": "The work of adhesion was compared with published wetting, mostly read at second hand (Harding 1970, Ogino 1973, Li 1992, Gladkikh 2015, and others). Nearly all is of liquid drops, whose works were divided by 0.78, the median ratio of the liquids' measured tensions to the calculated surface energies. On 46 pairs, changes were 0.73 J/m² off, against 0.84 for predicting none, but changes of substrate alone were no better than predicting none, and Fe, Co and Ni on silica came out about 1 J/m² too low. So the least change is supported only for a change of metal. A single contact angle, fitted to all pairs, does better, at 0.60. Pairs that reacted in the laboratory were left out, though some are allowed here, such as Ti on MgO. The angle was not scored, and the height and the barrier are unchecked. Three pairs that were found later, on Y₂O₃ and BaTiO₃, were missed by 0.4 to 0.6 J/m², and leave those figures nearly as they are. Only 16 of the listed crystals were compared, so the rest are unchecked, as are films of Sb, Bi and compounds.", "properties": {"work of adhesion": {"bar": "missed, with an error in a change of 0.73 J/m² where at most 0.45 was allowed, and 73% of signs right where 80% were needed", "least_change_taken_as_resolved": "0.8 J/m²"}}, "failed": {"a work of adhesion's change between two substrates": "an error in a change of 0.68 J/m², against a bar of 0.45 and 0.60 for predicting no change"}}, "known_limit": "The work to part is the strained film's, while the metal's surface energy is the unstrained one. The contact angle, the cap on the work of adhesion and any interface energy therefore mix the two, and may be biased where the strain changes the film's area by over 5%, as it does in this cell. The size of that bias wasn't calculated.", "warnings": ["To fit the cell, the film is strained by over 7% in one direction, far more than a thick film would hold. The work to part is that strained film's, while the metal's surface energy, which sets the contact angle and caps the work of adhesion, is the unstrained one."], "work_of_adhesion_J_per_m2": 0.41, "work_to_part_J_per_m2": 0.41, "work_to_part_before_sides_relax_J_per_m2": 0.43, "work_to_part_by_PET_MAD_J_per_m2": 0.29, "given_back_as_sides_relax_J_per_m2": {"film": 0.01, "ceramic": 0.01}, "contact_angle_degrees": 69, "metal_surface_energy_J_per_m2": 0.3, "ceramic_surface_energy_mean_of_both_faces_J_per_m2": 1.45, "first_layer_above_highest_ceramic_atom_angstrom": 2.59, "first_layer_to_nearest_ceramic_atom": {"Sb–O": {"least_angstrom": 3.14, "mean_angstrom": 3.51, "film_atoms": 8, "film_atoms_near_the_least": 4, "near_means_within_angstrom": 0.35}, "Sb–La": {"least_angstrom": 3.47, "mean_angstrom": 3.84, "film_atoms": 8, "film_atoms_near_the_least": 5, "near_means_within_angstrom": 0.35}, "Sb–Sc": {"least_angstrom": 4.01, "mean_angstrom": 4.39, "film_atoms": 8, "film_atoms_near_the_least": 4, "near_means_within_angstrom": 0.35}}, "in_the_top_angstrom_of_a_cell_of_the_bare_face": "4 O, 1 La and 2 Sc", "area_angstrom2": 137.2, "film_principal_strains": [0.0768, -0.0183], "angle_as_laid_between_film_shortest_in_plane_bond_and_face_shortest_repeat_degrees": 0.0, "k_mesh": [3, 2, 1], "electron_barrier_with_HSE06_edges_eV": 3.3, "ceramic_HSE06_gap_on_its_mesh_eV": 5.86, "barrier_range_over_the_middle_atoms_eV": 0.15, "barrier_definition": "The bulk's HSE06 conduction edge, lined up on the electrostatic potential at the slab's middle atoms, less the slab's r²SCAN+rVV10 Fermi level. The range is the span of those atoms' line-ups. That span is between single sites of a thin, relaxed slab, and isn't the mean's error. In 173 test designs the innermost atoms alone moved the mean by at most about 0.25 eV.", "bulk_HSE06_and_r2SCAN_edges_seconds_on_16_CPUs": 309, "crystals": ["LaScO₃ is indexed in Pnma, with a = 5.776 Å, b = 8.071 Å, c = 5.665 Å, as DFT relaxed it. It started from the Crystallography Open Database's entry 1532823, which PET-MAD relaxed first.", "Sb is indexed in R-3m, with a = 4.328 Å, c = 11.344 Å, as DFT relaxed it. It started from the Crystallography Open Database's entry 9009655, which PET-MAD relaxed first."], "structure_relaxed_by_PET_MAD": {"cell_angstrom": [[-8.071, 0.0, 0.0], [0.0, -16.994, 0.0], [0.0, 0.0, 33.205]], "elements": ["O", "O", "O", "O", "O", "O", "La", "La", "La", "O", "O", "O", "Sc", "Sc", "Sc", "Sc", "Sc", "Sc", "O", "O", "O", "La", "La", "La", "O", "O", "O", "O", "O", "O", "O", "O", "O", "O", "O", "O", "La", "La", "La", "O", "O", "O", "Sc", "Sc", "Sc", "Sc", "Sc", "Sc", "O", "O", "O", "La", "La", "La", "O", "O", "O", "O", "O", "O", "O", "O", "O", "O", "O", "O", "La", "La", "La", "O", "O", "O", "Sc", "Sc", "Sc", "Sc", "Sc", "Sc", "O", "O", "O", "La", "La", "La", "O", "O", "O", "O", "O", "O", "O", "O", "O", "O", "O", "O", "La", "La", "La", "O", "O", "O", "Sc", "Sc", "Sc", "Sc", "Sc", "Sc", "O", "O", "O", "La", "La", "La", "O", "O", "O", "O", "O", "O", "Sb", "Sb", "Sb", "Sb", "Sb", "Sb", "Sb", "Sb", "Sb", "Sb", "Sb", "Sb", "Sb", "Sb", "Sb", "Sb", "Sb", "Sb", "Sb", "Sb", "Sb", "Sb", "Sb", "Sb", "Sb", "Sb", "Sb", "Sb", "Sb", "Sb", "Sb", "Sb", "Sb", "Sb", "Sb", "Sb", "Sb", "Sb", "Sb", "Sb", "Sb", "Sb", "Sb", "Sb", "Sb", "Sb", "Sb", "Sb"], "positions_angstrom": [[-4.155, -10.438, 5.501], [-4.155, -4.773, 5.501], [-4.155, -16.102, 5.501], [-7.952, -10.438, 5.5], [-7.952, -4.773, 5.5], [-7.952, -16.102, 5.5], [-2.018, -5.555, 6.211], [-2.018, -16.884, 6.211], [-2.018, -11.22, 6.211], [-6.054, -7.992, 6.114], [-6.054, -2.327, 6.114], [-6.054, -13.656, 6.114], [-7.97, -8.661, 6.434], [-7.97, -2.997, 6.434], [-7.97, -14.326, 6.434], [-4.138, -8.661, 6.433], [-4.138, -2.997, 6.433], [-4.138, -14.326, 6.433], [-2.018, -8.872, 6.499], [-2.018, -3.208, 6.499], [-2.018, -14.537, 6.499], [-6.055, -11.359, 6.536], [-6.055, -5.694, 6.536], [-6.055, -0.03, 6.536], [-3.653, -6.863, 7.526], [-3.653, -1.199, 7.526], [-3.653, -12.528, 7.526], [-0.382, -6.863, 7.526], [-0.382, -1.199, 7.526], [-0.382, -12.528, 7.526], [-4.447, -9.61, 8.154], [-4.447, -3.946, 8.154], [-4.447, -15.275, 8.154], [-7.659, -9.612, 8.153], [-7.659, -3.947, 8.153], [-7.659, -15.276, 8.153], [-2.019, -8.396, 8.971], [-2.019, -2.731, 8.971], [-2.019, -14.06, 8.971], [-6.054, -6.23, 9.076], [-6.054, -0.566, 9.076], [-6.054, -11.895, 9.076], [-8.049, -11.358, 9.234], [-8.049, -5.694, 9.234], [-8.049, -0.029, 9.234], [-4.059, -11.358, 9.233], [-4.059, -5.694, 9.233], [-4.059, -0.029, 9.233], [-2.018, -10.8, 9.326], [-2.018, -5.135, 9.326], [-2.018, -16.464, 9.326], [-6.054, -8.556, 9.602], [-6.054, -2.891, 9.602], [-6.054, -14.22, 9.602], [-3.618, -7.339, 10.446], [-3.618, -1.675, 10.446], [-3.618, -13.004, 10.446], [-0.418, -7.339, 10.446], [-0.418, -1.675, 10.446], [-0.418, -13.004, 10.446], [-4.432, -10.179, 10.983], [-4.43, -4.515, 10.986], [-4.44, -15.835, 10.978], [-7.676, -10.179, 10.984], [-7.677, -4.515, 10.987], [-7.662, -15.834, 10.978], [-2.02, -5.712, 11.819], [-2.02, -0.05, 11.825], [-2.018, -11.379, 11.819], [-6.055, -7.962, 12.003], [-6.055, -2.301, 12.016], [-6.054, -13.608, 12.028], [-0.019, -8.52, 12.204], [-0.015, -2.858, 12.211], [-0.014, -14.182, 12.2], [-4.022, -8.522, 12.205], [-4.024, -2.858, 12.212], [-4.025, -14.182, 12.201], [-2.021, -9.066, 12.397], [-2.021, -3.399, 12.407], [-2.02, -14.724, 12.383], [-6.059, -11.218, 12.459], [-6.057, -5.577, 12.447], [-6.054, -16.9, 12.454], [-3.617, -6.762, 13.266], [-3.643, -1.082, 13.249], [-3.609, -12.424, 13.28], [-0.414, -6.753, 13.256], [-0.395, -1.087, 13.252], [-0.423, -12.42, 13.277], [-4.459, -9.666, 13.922], [-4.456, -4.003, 13.943], [-4.462, -15.334, 13.913], [-7.652, -9.669, 13.917], [-7.654, -3.998, 13.943], [-7.646, -15.337, 13.909], [-2.027, -8.512, 14.926], [-2.024, -2.896, 14.945], [-2.026, -14.173, 14.895], [-6.056, -6.143, 14.833], [-6.057, -0.448, 14.893], [-6.057, -11.767, 14.879], [-0.092, -11.477, 15.001], [-0.08, -5.829, 14.982], [-0.101, -0.159, 14.975], [-3.948, -11.476, 14.996], [-3.961, -5.832, 14.983], [-3.938, -0.159, 14.98], [-2.021, -10.803, 15.319], [-2.021, -5.2, 15.29], [-2.017, -16.472, 15.228], [-6.069, -8.434, 15.372], [-6.061, -2.734, 15.367], [-6.06, -14.07, 15.309], [-3.924, -7.589, 15.972], [-3.882, -1.914, 15.949], [-3.894, -13.241, 15.959], [-0.134, -7.59, 15.95], [-0.168, -1.91, 15.962], [-0.16, -13.247, 15.95], [-6.13, -14.462, 18.764], [-10.181, -12.328, 18.58], [-6.117, -18.687, 18.721], [-10.237, -16.555, 18.653], [-6.145, -22.879, 18.576], [-10.182, -20.759, 18.634], [-6.145, -27.158, 18.617], [-10.138, -25.075, 18.592], [-11.524, -14.413, 20.136], [-7.556, -12.281, 20.047], [-11.549, -18.678, 20.134], [-7.578, -16.571, 20.107], [-11.544, -22.929, 20.009], [-7.539, -20.812, 20.097], [-11.528, -27.18, 20.058], [-7.509, -25.024, 20.036], [-9.052, -14.427, 22.414], [-5.016, -12.302, 22.414], [-9.052, -18.675, 22.414], [-5.016, -16.551, 22.414], [-9.052, -22.924, 22.414], [-5.016, -20.799, 22.414], [-9.052, -27.172, 22.414], [-5.016, -25.048, 22.414], [-6.362, -14.427, 23.924], [-10.397, -12.302, 23.924], [-6.362, -18.675, 23.924], [-10.397, -16.551, 23.924], [-6.362, -22.924, 23.924], [-10.397, -20.799, 23.924], [-6.362, -27.172, 23.924], [-10.397, -25.048, 23.924], [-11.742, -14.427, 26.195], [-7.707, -12.302, 26.195], [-11.742, -18.675, 26.195], [-7.707, -16.551, 26.195], [-11.742, -22.924, 26.195], [-7.707, -20.799, 26.195], [-11.742, -27.172, 26.195], [-7.707, -25.048, 26.195], [-9.052, -14.427, 27.706], [-5.016, -12.302, 27.706], [-9.052, -18.675, 27.706], [-5.016, -16.551, 27.706], [-9.052, -22.924, 27.706], [-5.016, -20.799, 27.706], [-9.052, -27.172, 27.706], [-5.016, -25.048, 27.706]]}, "structure_relaxed_by_DFT": {"cell_angstrom": [[-8.071, 0.0, 0.0], [0.0, -16.994, 0.0], [0.0, 0.0, 33.205]], "elements": ["O", "O", "O", "O", "O", "O", "La", "La", "La", "O", "O", "O", "Sc", "Sc", "Sc", "Sc", "Sc", "Sc", "O", "O", "O", "La", "La", "La", "O", "O", "O", "O", "O", "O", "O", "O", "O", "O", "O", "O", "La", "La", "La", "O", "O", "O", "Sc", "Sc", "Sc", "Sc", "Sc", "Sc", "O", "O", "O", "La", "La", "La", "O", "O", "O", "O", "O", "O", "O", "O", "O", "O", "O", "O", "La", "La", "La", "O", "O", "O", "Sc", "Sc", "Sc", "Sc", "Sc", "Sc", "O", "O", "O", "La", "La", "La", "O", "O", "O", "O", "O", "O", "O", "O", "O", "O", "O", "O", "La", "La", "La", "O", "O", "O", "Sc", "Sc", "Sc", "Sc", "Sc", "Sc", "O", "O", "O", "La", "La", "La", "O", "O", "O", "O", "O", "O", "Sb", "Sb", "Sb", "Sb", "Sb", "Sb", "Sb", "Sb", "Sb", "Sb", "Sb", "Sb", "Sb", "Sb", "Sb", "Sb", "Sb", "Sb", "Sb", "Sb", "Sb", "Sb", "Sb", "Sb", "Sb", "Sb", "Sb", "Sb", "Sb", "Sb", "Sb", "Sb", "Sb", "Sb", "Sb", "Sb", "Sb", "Sb", "Sb", "Sb", "Sb", "Sb", "Sb", "Sb", "Sb", "Sb", "Sb", "Sb"], "positions_angstrom": [[-4.155, -10.438, 5.501], [-4.155, -4.773, 5.501], [-4.155, -16.102, 5.501], [-7.952, -10.438, 5.5], [-7.952, -4.773, 5.5], [-7.952, -16.102, 5.5], [-2.018, -5.555, 6.211], [-2.018, -16.884, 6.211], [-2.018, -11.22, 6.211], [-6.054, -7.992, 6.114], [-6.054, -2.327, 6.114], [-6.054, -13.656, 6.114], [-7.97, -8.661, 6.434], [-7.97, -2.997, 6.434], [-7.97, -14.326, 6.434], [-4.138, -8.661, 6.433], [-4.138, -2.997, 6.433], [-4.138, -14.326, 6.433], [-2.018, -8.872, 6.499], [-2.018, -3.208, 6.499], [-2.018, -14.537, 6.499], [-6.055, -11.359, 6.536], [-6.055, -5.694, 6.536], [-6.055, -0.03, 6.536], [-3.653, -6.863, 7.526], [-3.653, -1.199, 7.526], [-3.653, -12.528, 7.526], [-0.382, -6.863, 7.526], [-0.382, -1.199, 7.526], [-0.382, -12.528, 7.526], [-4.447, -9.61, 8.154], [-4.447, -3.946, 8.154], [-4.447, -15.275, 8.154], [-7.659, -9.612, 8.153], [-7.659, -3.947, 8.153], [-7.659, -15.276, 8.153], [-2.019, -8.396, 8.971], [-2.019, -2.731, 8.971], [-2.019, -14.06, 8.971], [-6.054, -6.23, 9.076], [-6.054, -0.566, 9.076], [-6.054, -11.895, 9.076], [-8.049, -11.358, 9.234], [-8.049, -5.694, 9.234], [-8.049, -0.029, 9.234], [-4.059, -11.358, 9.233], [-4.059, -5.694, 9.233], [-4.059, -0.029, 9.233], [-2.018, -10.8, 9.326], [-2.018, -5.135, 9.326], [-2.018, -16.464, 9.326], [-6.054, -8.556, 9.602], [-6.054, -2.891, 9.602], [-6.054, -14.22, 9.602], [-3.618, -7.339, 10.446], [-3.618, -1.675, 10.446], [-3.618, -13.004, 10.446], [-0.418, -7.339, 10.446], [-0.418, -1.675, 10.446], [-0.418, -13.004, 10.446], [-4.431, -10.18, 10.986], [-4.429, -4.514, 10.987], [-4.44, -15.837, 10.983], [-7.679, -10.179, 10.985], [-7.68, -4.513, 10.987], [-7.67, -15.836, 10.981], [-2.02, -5.712, 11.821], [-2.019, -0.052, 11.825], [-2.019, -11.38, 11.815], [-6.055, -7.974, 12.053], [-6.055, -2.309, 12.065], [-6.055, -13.621, 12.07], [-0.021, -8.519, 12.19], [-0.021, -2.857, 12.197], [-0.02, -14.181, 12.186], [-4.019, -8.52, 12.192], [-4.018, -2.857, 12.198], [-4.02, -14.181, 12.187], [-2.02, -9.057, 12.354], [-2.02, -3.384, 12.367], [-2.02, -14.712, 12.341], [-6.057, -11.226, 12.448], [-6.056, -5.576, 12.442], [-6.056, -16.905, 12.441], [-3.622, -6.781, 13.279], [-3.65, -1.098, 13.259], [-3.618, -12.439, 13.289], [-0.413, -6.773, 13.268], [-0.391, -1.101, 13.263], [-0.42, -12.435, 13.283], [-4.423, -9.669, 13.921], [-4.428, -4.012, 13.928], [-4.424, -15.327, 13.914], [-7.691, -9.67, 13.919], [-7.682, -4.008, 13.928], [-7.686, -15.331, 13.909], [-2.022, -8.504, 14.865], [-2.022, -2.866, 14.903], [-2.022, -14.168, 14.851], [-6.055, -6.096, 14.853], [-6.056, -0.392, 14.895], [-6.057, -11.727, 14.88], [-0.097, -11.466, 14.998], [-0.087, -5.816, 14.983], [-0.097, -0.141, 14.979], [-3.946, -11.463, 14.997], [-3.955, -5.818, 14.988], [-3.945, -0.142, 14.978], [-2.021, -10.796, 15.321], [-2.021, -5.182, 15.271], [-2.02, -16.472, 15.216], [-6.061, -8.414, 15.296], [-6.058, -2.715, 15.273], [-6.059, -14.048, 15.235], [-3.915, -7.576, 15.981], [-3.892, -1.9, 15.945], [-3.889, -13.218, 15.979], [-0.137, -7.574, 15.956], [-0.156, -1.895, 15.957], [-0.159, -13.231, 15.959], [-6.092, -14.486, 18.678], [-10.162, -12.341, 18.441], [-6.106, -18.68, 18.671], [-10.187, -16.574, 18.584], [-6.113, -22.856, 18.549], [-10.155, -20.757, 18.58], [-6.102, -27.174, 18.548], [-10.138, -25.04, 18.48], [-11.473, -14.415, 20.054], [-7.508, -12.3, 19.967], [-11.512, -18.678, 20.091], [-7.518, -16.573, 20.087], [-11.496, -22.926, 19.983], [-7.499, -20.804, 20.081], [-11.484, -27.185, 19.972], [-7.474, -25.029, 19.961], [-9.057, -14.428, 22.298], [-5.021, -12.304, 22.298], [-9.057, -18.676, 22.298], [-5.021, -16.552, 22.298], [-9.057, -22.925, 22.298], [-5.021, -20.801, 22.298], [-9.057, -27.173, 22.298], [-5.021, -25.049, 22.298], [-6.367, -14.428, 23.809], [-10.402, -12.304, 23.809], [-6.367, -18.676, 23.809], [-10.402, -16.552, 23.809], [-6.367, -22.925, 23.809], [-10.402, -20.801, 23.809], [-6.367, -27.173, 23.809], [-10.402, -25.049, 23.809], [-11.748, -14.428, 26.08], [-7.712, -12.304, 26.08], [-11.748, -18.676, 26.08], [-7.712, -16.552, 26.08], [-11.748, -22.925, 26.08], [-7.712, -20.801, 26.08], [-11.748, -27.173, 26.08], [-7.712, -25.049, 26.08], [-9.057, -14.428, 27.59], [-5.021, -12.304, 27.59], [-9.057, -18.676, 27.59], [-5.021, -16.552, 27.59], [-9.057, -22.925, 27.59], [-5.021, -20.801, 27.59], [-9.057, -27.173, 27.59], [-5.021, -25.049, 27.59]]}, "run_times": ["search of a film's placings with PET-MAD (168 atoms): 144 s on 16 vCPUs (AMD EPYC).", "r²SCAN+rVV10 relaxation of a slab, 5 runs (48 to 168 atoms): 56 to 632 s each on 16 vCPUs (AMD EPYC, Intel Xeon).", "r²SCAN+rVV10 levels of a slab (168 atoms): 160 s on 16 vCPUs (AMD EPYC)."]}